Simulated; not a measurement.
{"formula": "C11H9ClN4O4", "space_group": "P-1", "property": "band gap", "method": {"name": "HSE06, without phonons or spin–orbit coupling, but for the values that name the coupling", "program": "dft", "known_error": ""}, "notes": ["Coordinates of k are in the reciprocal axes of the conventional cell."], "values": {"band_gap_eV": 3.31, "gap_type": "indirect", "valence_top_at": "zone-boundary point k = (0, 0.5, 0)", "conduction_bottom_at": "zone-boundary point k = (0.5, 0, 0)", "least_direct_gap_eV": 3.39, "least_direct_gap_at": "zone-boundary point k = (0, 0.5, 0)", "band_gap_with_spin_orbit_eV": 3.31}, "structure": {"cell": {"a": 6.537, "b": 7.133, "c": 13.365, "alpha": 79.19, "beta": 90.83, "gamma": 72.46}, "sites": [["C", "2i", 0.0249, 0.2837, 0.3587], ["C", "2i", 0.0854, 0.7464, 0.4409], ["C", "2i", 0.1299, 0.2107, 0.5363], ["C", "2i", 0.1597, 0.7527, 0.3342], ["C", "2i", 0.1873, 0.2255, 0.4365], ["C", "2i", 0.184, 0.1168, 0.0223], ["C", "2i", 0.1911, 0.6726, 0.6227], ["C", "2i", 0.2267, 0.1256, 0.9217], ["C", "2i", 0.243, 0.6879, 0.5222], ["C", "2i", 0.3175, 0.9417, 0.8922], ["C", "2i", 0.3303, 0.7644, 0.055], ["H", "2i", 0.1089, 0.2466, 0.0553], ["H", "2i", 0.1869, 0.267, 0.8678], ["H", "2i", 0.18, 0.9275, 0.1638], ["H", "2i", 0.3148, 0.626, 0.6847], ["H", "2i", 0.3531, 0.1963, 0.4186], ["H", "2i", 0.3568, 0.5915, 0.1984], ["H", "2i", 0.3473, 0.937, 0.813], ["H", "2i", 0.4101, 0.6525, 0.5052], ["H", "2i", 0.4632, 0.4658, 0.0967], ["O", "2i", 0.0583, 0.6172, 0.815], ["O", "2i", 0.0734, 0.9096, 0.2676], ["O", "2i", 0.2757, 0.2349, 0.2387], ["O", "2i", 0.306, 0.6007, 0.3216], ["N", "2i", 0.0854, 0.3015, 0.2541], ["N", "2i", 0.2326, 0.9384, 0.0873], ["N", "2i", 0.3707, 0.7662, 0.9562], ["N", "2i", 0.3833, 0.5936, 0.1217], ["Cl", "2i", 0.3364, 0.1468, 0.6314]], "relaxed_in": "r²SCAN+rVV10", "starting_structure": "a measured one from the Crystallography Open Database"}, "ground_state": {"method": "r²SCAN+rVV10", "program": "dft", "energy_above_hull_meV_per_atom": 339, "band_gap_eV": 2.44, "magnetic_order": "none"}, "notes_on_the_results": {"notes": ["Spin–orbit coupling doesn't change the gap in r²SCAN on this structure, and so is taken not to change HSE06's.", "The remaining notes are on the crystal's structure and ground state.", "Its volume ends 8% smaller than in the measured structure from which it began. The calculation leaves out thermal and zero-point expansion."]}, "run_times": {"this_property": ["HSE06 single point with band energies (58 atoms, 18 k-points, bands at 6 k-points): 58 s on 32 vCPUs (Intel Xeon).", "r²SCAN single point, 2 runs (58 atoms): 12 s (80 k-points) and 20 s (18 k-points) on 16 vCPUs.", "r²SCAN single point with band energies, 2 runs (58 atoms, 18 k-points): 11 s (bands at 40 k-points) and 16 s (bands at 87 k-points) on 16 vCPUs (AMD EPYC).", "r²SCAN+SOC single point with band energies (58 atoms, 18 k-points, with a search for the band edges over many further k-points): 20 s on 16 vCPUs (AMD EPYC).", "Together these used 52 vCPU-minutes.", "Of these, the runs added for a study of the band edges with spin–orbit coupling (methods run: r²SCAN, r²SCAN+SOC) used 21 vCPU-minutes.", "A calculation may also rest on runs that weren't added for it."]}}